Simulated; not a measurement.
{"formula": "Ba3Nb5O15", "space_group": "P4/mbm", "property": "pair of antisites", "of": {"defect": "Ba and Nb on each other's sites", "charge": 0}, "method": {"name": "r²SCAN supercell, relaxed in a fixed cell", "program": "dft", "known_error": "It wasn't checked against measurement; in seven tests a larger cell changed it by up to 0.34 eV, and may change it by more where the two atoms aren't neighbours or leave their sites."}, "notes": ["Two nearby atoms of unlike elements, from among Ba and Nb, were exchanged in a supercell of 138 atoms that repeats every 12.0 Å, and all atoms were relaxed in the fixed cell.", "An element's sites are numbered in the order in which the structure lists them."], "caution": "The crystal's structure or ground state is in some doubt; see the notes after the results.", "structure": {"cell": {"a": 12.642, "c": 3.987}, "sites": [["Ba", "2a", 0, 0, 0], ["Ba", "4g", 0.1688, 0.6688, 0], ["Nb", "2c", 0, 0.5, 0.5], ["Nb", "8j", 0.0772, 0.2132, 0.5], ["O", "2d", 0, 0.5, 0], ["O", "4h", 0.2804, 0.7804, 0.5], ["O", "8i", 0.0779, 0.2087, 0], ["O", "8j", 0.0071, 0.6565, 0.5], ["O", "8j", 0.0686, 0.86, 0.5]], "relaxed_in": "r²SCAN", "starting_structure": "a calculated one from the Materials Project"}, "values": {"energy_to_exchange_two_nearby_atoms_eV": 5.05}, "ground_state": {"method": "r²SCAN", "program": "dft", "energy_above_hull_meV_per_atom": 1, "magnetic_order": "none"}, "notes_on_the_results": {"notes": ["The cheapest pair is Ba1–Nb2 (3.49 Å), whose exchange takes 5.05 eV.", "The mean distance to the atoms that were nearest to each site goes from 2.81 to 2.81 Å with Nb on Ba1's site (12 O, which end at 1.90 to 3.90 Å) and from 2.00 to 2.62 Å with Ba on Nb2's site (6 O, which end at 2.51 to 2.70 Å). The distances that shorten by 0.4 Å or more, to under 3.6 Å, are 3 Nb–O from 2.81 to 1.91 Å, 1 Ba–Nb from 3.99 to 3.21 Å, 2 Nb–O from 2.80 to 2.05 Å, 1 Nb–O from 3.85 to 2.15 Å, 1 Nb–Nb from 3.76 to 3.29 Å, 1 Ba–O from 3.24 to 2.83 Å and 27 more, which may include new bonds. Besides, 1 Nb, 1 Ba and 4 O move by 0.6 to 1.4 Å.", "A learned potential (PET-OMat) gave DFT its first guess. It finds the crystal itself ready to distort, which may be its own error, so it didn't look for other minima, and one may be lower. Further pairs were relaxed only with that potential, which puts Ba2–Nb2 (3.98 Å), Ba2–Nb2 (3.82 Å), Ba2–Nb1 (3.62 Å) and Ba1–Nb1 (6.63 Å) higher, though it can misrank them.", "The remaining notes are on the crystal's structure and ground state.", "The ground state's Fermi level lies about 0.5 eV above a gap of about 2.3 eV, with 2 electrons between them for every 46 atoms. A functional without exact exchange, or a high symmetry, can spread out a carrier that the real crystal traps."]}, "run_times": {"this_property": ["Choice of a supercell: 2 s on 16 vCPUs (AMD EPYC).", "The learned potential PET-OMat, relaxations of a supercell with an antisite pair (138 atoms, 5 defect positions): 3.1 min on 16 vCPUs (Intel Xeon).", "r²SCAN relaxation in a fixed cell, 2 runs (138 atoms, 3×3×3 k-mesh): 13 min (9 steps) and 15 min (12 steps) on 16 vCPUs (AMD EPYC).", "r²SCAN single point, 4 runs: from 19 s (46 atoms, 81 k-points) to 11 min (138 atoms, 3×3×3 k-mesh, spin-polarised) on 16 vCPUs (AMD EPYC), summing to 21 min.", "r²SCAN single point, 2 runs (138 atoms, 5×5×5 k-mesh): 9.1 to 11 min each on 32 vCPUs (AMD EPYC).", "Together these used 24 vCPU-hours.", "Its runs, timed or not, include those on the perfect crystal."]}}